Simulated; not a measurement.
{"formula": "ScAlCO", "space_group": "P6_3mc", "property": "point defect", "of": {"defect": "F on O's site"}, "method": {"name": "r²SCAN supercell at one k-point, searched from several starting structures in PBEsol, relaxed in VASP, given its energies by single points in our DFT code, corrected for its size, and set against HSE06's band edges", "program": "VASP 6.6.1 for the supercells' structures, with our DFT code for their energies, our DFT code for the band edges and the permittivity, and pydefect 0.10.1 for the correction", "known_error": "Twenty donors' levels were 0.15 eV from measured ones on average, but the seven deeper than 0.1 eV were 0.4 off and the worst 1.4; formation energies were 0.5 eV off for Schottky and Frenkel pairs, nearly all in halides, and a like calculation of neutral oxygen vacancies was 0.8 eV off. All those tests but the oxygen vacancies' had VASP's energies for the supercells, and not our DFT code's. The cells weren't relaxed again in our DFT code, which would usually change the energies only slightly."}, "notes": ["Charges from +1 to −1 were calculated, in a supercell of 72 atoms whose images lie 9.7 Å apart. There, at one mean-value k-point, away from Γ, VASP relaxed ten defect structures with PBEsol, and then, with r²SCAN, the best at each charge that the defect held. A relaxation stops, often at its first step in the second functional, once it is predicted to gain under 4 meV more in the first or 8 meV in the second, and that gain is counted. One that runs out of steps may have up to 50 meV left. The size correction (after Kumagai and Oba) uses a static permittivity of 13 to 22 by axis.", "Only the nearest neighbours are listed, so longer bonds may be left out.", "The remaining notes are on the crystal's structure and ground state.", "The gap in r²SCAN is typically 20 to 30% too narrow, by our tests."], "caution": "Some of these results are doubtful; see the notes after them.", "values": {"host_band_gap_eV": 2.17, "stable_charges": [1, 0], "further_charges_may_be_stable": true, "transition_levels": [{"charges": "+1/0", "above_valence_band_eV": 2.15, "below_conduction_band_eV": 0.02, "kind": "shallow donor"}], "formation_energy_with_fermi_level_at_valence_band_top_eV": {"+1": -1.01, "0": 1.14}, "formation_energy_with_fermi_level_in_mid_gap_eV": 0.08, "growth_for_these_energies": {"favours_the_defect": "most", "chemical_potentials_from_elements_at_0_K_eV": {"F": -5.27, "O": -5.75}, "in_equilibrium_with": ["solid ScAl₃C₃ from the Materials Project", "solid ScAl₃ from the Materials Project", "solid ScF₃ from the Materials Project", "solid Sc₂CF₂ from OQMD"]}}, "structure": {"cell": {"a": 3.245, "c": 10.177}, "sites": [["Sc", "2b", "1/3", "2/3", 0], ["Al", "2a", 0, 0, 0.2167], ["C", "2b", "1/3", "2/3", 0.6381], ["O", "2a", 0, 0, 0.3932]], "relaxed_in": "r²SCAN", "starting_structure": "a calculated one from the Materials Project"}, "ground_state": {"method": "r²SCAN", "program": "our DFT code", "energy_above_hull_meV_per_atom": 0, "magnetic_order": "none"}, "notes_on_the_results": {"notes": ["Aligned by the mean electrostatic potential, HSE06's valence-band top lies 0.36 eV below r²SCAN's, and its conduction-band bottom 0.29 eV above r²SCAN's, whose gap is 1.52 eV with the supercell's settings. Unless it is said below, a deep level stays put while those edges move, so its depth changes by that edge's shift.", "The formation energies and levels are from single points in our DFT code with r²SCAN, at the same k-point, on the structures that VASP relaxed: the perfect cell's and the defect's at a charge of +1. The elements' energies are our DFT code's too, as the chemical potentials are. The structures, the spins, the orbitals that decide which states count and the band masses are VASP's. So are r²SCAN's own gap and band edges above.", "The level (+1/0) is shallow: no deeper state of its electron was found by a search that began in PBEsol, and a hydrogen-like model with a calculated band mass of 0.62 free-electron masses binds it by roughly 0.024 eV.", "At a charge of +1, it has 1 Al at 1.83 Å and 3 Sc at 2.33 Å, where O had 1 Al at 1.80 Å and 3 Sc at 2.17 Å.", "At a charge of −1 the extra electrons spread widely from each of the search's usual starting structures that settled in PBEsol, whose conduction band lies too low. So four distorted starting structures were relaxed again at a k-point where that band lies 0.30 eV higher. None gave a settled structure with those electrons localised in the gap. A DX centre isn't ruled out.", "F₂ and O₂ are taken as no richer than at 1000 K and 1 bar, and all else is at 0 K. With the Fermi level less than 1.01 eV above the valence-band top its energy is below zero, so it would form until it had pushed the Fermi level back."]}, "run_times": {"this_property": ["Our DFT code, r²SCAN single point, 3 runs: from 4 s (8 atoms, 147 k-points) to 29 s (72 atoms, 1 k-point, charged cell) on 4 vCPUs (Intel Xeon), summing to 51 s.", "Our DFT code, HSE06 single point with band energies (8 atoms, 147 k-points, bands at 2 k-points): 23 s on 16 vCPUs (AMD EPYC).", "Our DFT code, r²SCAN single point with band energies (8 atoms, 243 k-points, bands at 4 k-points): 5 s on 4 vCPUs (AMD EPYC).", "Our DFT code, r²SCAN DFPT Γ-point phonons, permittivity and Born charges with their ground state (8 atoms, 243 k-points, 576-point k-mesh for the density and further k-points of its own for the field's response): 21 s on 16 vCPUs (AMD EPYC).", "pydefect, finite-size charge corrections, 9 runs: 2 to 3 s each on 4 vCPUs (AMD EPYC), summing to 24 s.", "Its runs, timed or not, include those on the perfect crystal, and any on an element, but not those behind its hull of competing phases."]}}